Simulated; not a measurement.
{"material": "amorphous SiO₂/largely crystalline HfO₂ with an oxide layer of 50% Lu and 50% Ti", "family": "dipole layers between amorphous silica and largely crystalline hafnia", "design": {"dopant": "Lu", "codopant": "Ti", "share": 50}, "added_cations_1e14_per_cm2": {"Lu": 3.63, "Ti": 3.63}, "method": "Learned potentials made this structure. NEP89 quenched the two films, and PET-MAD relaxed them, and then, with every mass set to 25 u, melted the middle of the stack at 5000 K, held it at 3200 K for 4.5 ps, cooled it to 1400 K in 9 ps and then to 100 K, and relaxed it. r²SCAN at 500 eV (PAW, Γ point, dipole correction) then relaxed it for up to 12 steps, towards 0.12 eV/Å. Atoms tagged 0 stayed where the potentials put them, and those tagged 2 moved as one body. The undoped stacks' and crystalline oxides' values were calculated beforehand in the DFT code, with the same PAW files. A threshold shift is the vacuum step of a blank, which is the same stack with a layer of HfO₂, less this stack's.", "check_against_measurements": "This method missed its check: for six elements, differences between mean shifts were 0.32 V off, where 0.25 was allowed and predicting no change gives 0.44. That supports a large change's direction, and not its size. The other quantities are unchecked. No measured shift was compared for Lu. Measured with Ti alone, in other stacks: about +0.25 V for 1 nm of its oxide (Maeng et al., Applied Physics Letters 96, 082905, 2010).", "limits": "There is no silicon channel, gate metal or fixed charge, and the layer was put at the interface by hand. The potentials have no explicit long-range electrostatics. PET-MAD's energies favour large dipoles more than r²SCAN's do, so it probably exaggerates differences between layers. The slab's free faces can set its gap. The melt's height is fixed by an assumed volume for each oxide, which the added thickness mostly repeats.", "note": "This is one small glass. Its step scatters from glass to glass by 0.6 to 1.2 V, depending on the layer, so only the mean of many is a prediction. A state's shares are as the DFT code divides it among the atoms, and another division would give other shares.", "zero_of_the_shifts": "The blank only adds HfO₂ to HfO₂, which should shift nothing, yet its vacuum step lies 0.26 ± 0.05 V from that of the stack with no layer, for an unknown cause. So the zero of these shifts is unsure by about that much, and those from the blank were mostly more negative than the measured ones. This layer's mean shift is negative from the blank and positive from the stack with no layer, so the calculation doesn't show which way it moves a threshold.", "threshold_shift_of_all_cells_V": {"mean": -0.128, "standard_error": 0.069, "cells": 127, "mean_from_the_stack_with_no_layer": 0.135}, "r2SCAN": {"vacuum_step_hafnia_less_silica_eV": -0.213, "slab_gap_eV": 2.809, "highest_filled_state_shares": {"O": 0.96, "Si": 0.0, "Hf": 0.04, "Lu": 0.0, "Ti": 0.0}, "lowest_empty_state_shares": {"O": 0.19, "Si": 0.0, "Hf": 0.01, "Lu": 0.02, "Ti": 0.78}, "threshold_shift_V": -1.346, "largest_force_left_eV_per_angstrom": 0.106, "dopants": {"Lu": {"effective_coordination_number": 5.22, "oxygen_bond_angstrom": 2.203, "share_of_its_oxygens_on_Si": 0.43, "share_of_its_oxygens_on_Hf": 0.52}, "Ti": {"effective_coordination_number": 4.41, "oxygen_bond_angstrom": 1.869, "share_of_its_oxygens_on_Si": 0.25, "share_of_its_oxygens_on_Hf": 0.5}}, "Si_O_Si_bridges": 40, "oxygens_on_one_Si": 16, "O_O_bonds": 0}, "structure_from_the_learned_potentials": {"cell_angstrom": [10.5, 10.5, 29.0], "elements": "O O Si O O O O Si Si O O Si O O O Si O O Si Si Si O O Si O O O Si O O Si Si O O O O O Si Si O O O Si Si O O Si O O Si O O O O O O O O O Si O Si Si O O O O Si Si O O Si O Hf O Hf O Hf Hf O O Hf Hf O O O O Hf O O O O O O O Hf O Hf O Hf O Hf O O Hf O O Hf O O O Hf O Hf O O O O O Hf O O O Hf O O O O Hf Hf O Hf Hf Hf O O O Hf O O O O O Hf O Lu O Ti Lu O O O Lu O O O Lu O O Ti Ti O O O O Ti", "tags": "0111010001010011100100100000110011000100101011101110101000011010111101111122111211212222112221121111121221112222222211111211121212211212222112221111111111111111111111", "positions_angstrom": [[2.293, 9.936, 7.255], [7.637, 0.581, 10.21], [3.244, 9.184, 16.057], [2.818, 5.38, 10.917], [10.026, 10.475, 7.46], [7.078, 4.361, 10.106], [7.614, 9.796, 6.151], [3.198, 8.731, 6.661], [0.568, 2.601, 8.728], [3.518, 3.37, 15.12], [9.346, 1.275, 5.363], [1.69, 8.543, 13.687], [1.461, 1.271, 8.736], [9.196, 4.045, 5.495], [8.93, 6.598, 15.586], [6.721, 5.969, 9.784], [4.613, 8.524, 12.993], [6.15, 9.936, 8.307], [1.002, 10.329, 8.154], [6.635, 4.625, 16.916], [3.392, 6.002, 7.537], [3.493, 7.612, 7.813], [4.021, 5.611, 18.851], [0.441, 7.893, 5.86], [5.853, 1.203, 6.345], [0.282, 7.858, 7.502], [1.754, 5.787, 7.603], [6.083, 5.442, 6.802], [8.13, 6.761, 9.961], [4.952, 0.538, 10.593], [0.398, 6.431, 8.312], [9.341, 2.633, 6.284], [4.562, 8.229, 15.684], [3.665, 2.866, 10.344], [2.081, 8.043, 5.588], [0.166, 2.857, 7.186], [4.703, 9.292, 6.179], [2.96, 4.247, 9.825], [6.062, 10.117, 6.69], [10.09, 9.16, 5.279], [9.325, 5.91, 12.206], [6.029, 2.026, 8.806], [7.097, 3.57, 11.495], [9.2, 10.286, 6.055], [0.888, 9.464, 9.567], [1.411, 3.776, 9.432], [0.307, 9.501, 11.083], [9.614, 5.577, 7.717], [10.005, 0.397, 11.302], [4.408, 1.885, 11.367], [9.705, 2.334, 9.568], [6.267, 6.156, 8.245], [6.988, 4.512, 12.777], [4.55, 5.86, 6.336], [1.467, 9.211, 12.203], [10.116, 6.56, 5.348], [7.469, 5.895, 6.029], [5.995, 3.833, 6.806], [8.076, 2.392, 7.264], [6.168, 0.565, 9.494], [2.596, 9.558, 14.608], [9.087, 5.544, 6.14], [8.952, 1.41, 10.652], [3.85, 4.76, 8.506], [9.675, 8.371, 11.321], [4.299, 5.285, 13.645], [5.652, 6.481, 10.808], [9.442, 6.852, 10.869], [6.465, 2.39, 7.288], [8.469, 2.643, 11.684], [0.234, 6.466, 9.912], [5.536, 8.469, 14.273], [6.613, 3.733, 19.964], [8.537, 3.112, 19.423], [4.791, 0.619, 21.711], [8.283, 1.881, 23.29], [2.335, 7.03, 13.63], [1.332, 9.266, 18.922], [3.666, 2.082, 16.7], [6.529, 3.032, 23.719], [2.039, 8.464, 16.95], [10.483, 7.687, 16.287], [10.029, 4.466, 22.188], [10.113, 9.532, 20.017], [4.79, 5.869, 21.706], [10.036, 0.59, 23.664], [1.28, 0.624, 21.707], [4.785, 7.128, 23.288], [10.156, 6.072, 17.807], [8.343, 7.797, 18.913], [10.039, 8.282, 23.717], [8.286, 8.597, 21.904], [4.788, 8.596, 21.899], [2.707, 3.365, 17.819], [6.386, 6.158, 17.375], [4.784, 1.881, 23.29], [8.661, 0.998, 15.689], [4.88, 10.179, 18.976], [1.746, 1.546, 15.685], [4.664, 3.653, 19.294], [10.472, 3.12, 17.24], [1.281, 1.881, 23.289], [2.864, 3.552, 20.226], [1.28, 3.348, 21.898], [1.282, 7.132, 23.284], [3.444, 5.921, 16.385], [9.681, 4.719, 19.964], [9.736, 6.703, 19.691], [6.54, 0.59, 23.662], [4.783, 3.343, 21.896], [3.032, 5.839, 23.65], [10.036, 9.718, 22.191], [8.279, 5.874, 21.707], [3.032, 4.462, 22.185], [8.28, 3.347, 21.9], [1.275, 5.872, 21.704], [6.674, 10.207, 17.534], [0.293, 8.393, 14.492], [6.567, 9.877, 20.043], [7.944, 5.875, 13.963], [2.974, 9.936, 19.935], [3.033, 8.279, 23.716], [1.222, 0.813, 18.402], [1.54, 1.97, 20.043], [1.138, 7.309, 19.269], [6.534, 5.839, 23.663], [10.074, 9.429, 17.334], [6.533, 8.28, 23.721], [9.744, 4.677, 16.296], [6.539, 9.714, 22.193], [8.291, 0.623, 21.709], [10.298, 1.176, 16.879], [8.267, 9.779, 18.956], [6.532, 4.466, 22.19], [10.21, 2.325, 20.219], [10.031, 3.033, 23.717], [3.033, 0.59, 23.658], [8.285, 7.129, 23.292], [3.032, 3.03, 23.715], [4.568, 8.305, 18.401], [1.031, 5.717, 15.892], [1.285, 8.598, 21.894], [10.03, 5.84, 23.66], [3.036, 9.714, 22.191], [6.809, 4.602, 15.299], [10.391, 3.916, 12.636], [5.83, 2.6, 11.86], [2.784, 5.389, 14.674], [5.387, 3.417, 14.076], [0.684, 2.001, 13.031], [8.776, 1.274, 18.402], [5.618, 1.77, 15.557], [4.056, 6.693, 12.055], [3.769, 10.458, 16.926], [6.579, 7.233, 14.097], [6.447, 9.77, 14.626], [1.987, 5.358, 17.966], [8.062, 4.116, 17.552], [5.385, 3.702, 17.345], [2.115, 2.283, 13.964], [6.912, 0.487, 15.876], [4.527, 1.675, 18.706], [9.343, 4.254, 14.381], [1.673, 4.178, 13.707], [3.656, 1.83, 12.808], [4.699, 6.755, 17.558]]}, "structure_after_r2SCAN": {"cell_angstrom": [10.5, 10.5, 29.0], "elements": "O O Si O O O O Si Si O O Si O O O Si O O Si Si Si O O Si O O O Si O O Si Si O O O O O Si Si O O O Si Si O O Si O O Si O O O O O O O O O Si O Si Si O O O O Si Si O O Si O Hf O Hf O Hf Hf O O Hf Hf O O O O Hf O O O O O O O Hf O Hf O Hf O Hf O O Hf O O Hf O O O Hf O Hf O O O O O Hf O O O Hf O O O O Hf Hf O Hf Hf Hf O O O Hf O O O O O Hf O Lu O Ti Lu O O O Lu O O O Lu O O Ti Ti O O O O Ti", "tags": "0111010001010011100100100000110011000100101011101110101000011010111101111122111211212222112221121111121221112222222211111211121212211212222112221111111111111111111111", "positions_angstrom": [[2.293, 9.936, 7.255], [7.674, 0.595, 10.2], [3.468, 9.427, 15.88], [2.829, 5.412, 10.9], [10.026, 10.475, 7.46], [7.278, 4.419, 10.015], [7.614, 9.796, 6.151], [3.198, 8.731, 6.661], [0.568, 2.601, 8.728], [3.665, 3.597, 15.101], [9.346, 1.275, 5.363], [1.828, 8.698, 13.621], [1.461, 1.271, 8.736], [9.196, 4.045, 5.495], [9.155, 6.73, 15.448], [6.806, 6.0, 9.754], [4.832, 8.674, 12.813], [6.15, 9.936, 8.307], [1.002, 10.329, 8.154], [6.863, 4.857, 16.746], [3.392, 6.002, 7.537], [3.493, 7.612, 7.813], [4.379, 5.807, 18.706], [0.441, 7.893, 5.86], [5.853, 1.203, 6.345], [0.282, 7.858, 7.502], [1.754, 5.787, 7.603], [6.083, 5.442, 6.802], [8.156, 6.896, 9.913], [4.997, 0.57, 10.614], [0.398, 6.431, 8.312], [9.341, 2.633, 6.284], [4.778, 8.477, 15.503], [3.658, 2.874, 10.327], [2.081, 8.043, 5.588], [0.166, 2.857, 7.186], [4.703, 9.292, 6.179], [2.959, 4.259, 9.827], [6.062, 10.117, 6.69], [10.09, 9.16, 5.279], [9.395, 5.988, 12.123], [6.029, 2.026, 8.806], [7.226, 3.654, 11.42], [9.2, 10.286, 6.055], [0.902, 9.462, 9.544], [1.404, 3.784, 9.44], [0.358, 9.562, 11.069], [9.614, 5.577, 7.717], [10.064, 0.454, 11.301], [4.497, 1.958, 11.338], [9.695, 2.339, 9.53], [6.267, 6.156, 8.245], [7.12, 4.616, 12.676], [4.55, 5.86, 6.336], [1.576, 9.294, 12.113], [10.116, 6.56, 5.348], [7.469, 5.895, 6.029], [5.995, 3.833, 6.806], [8.076, 2.392, 7.264], [6.199, 0.57, 9.501], [2.77, 9.76, 14.444], [9.087, 5.544, 6.14], [8.983, 1.434, 10.654], [3.85, 4.76, 8.506], [9.718, 8.449, 11.322], [4.431, 5.452, 13.522], [5.712, 6.423, 10.785], [9.472, 6.953, 10.821], [6.465, 2.39, 7.288], [8.539, 2.674, 11.67], [0.264, 6.51, 9.901], [5.756, 8.678, 14.098], [7.157, 4.016, 19.773], [9.112, 3.355, 19.126], [5.324, 0.847, 21.496], [8.816, 2.109, 23.075], [2.486, 7.197, 13.571], [1.848, 9.43, 18.823], [3.887, 2.298, 16.656], [7.062, 3.26, 23.504], [2.264, 8.741, 16.798], [10.625, 7.894, 16.25], [10.562, 4.695, 21.973], [10.537, 9.584, 19.811], [5.323, 6.097, 21.491], [10.569, 0.819, 23.45], [1.813, 0.853, 21.492], [5.318, 7.357, 23.073], [10.414, 6.294, 17.654], [8.672, 7.959, 18.706], [10.572, 8.51, 23.502], [8.819, 8.825, 21.689], [5.321, 8.824, 21.684], [2.685, 3.384, 17.791], [6.632, 6.408, 17.159], [5.317, 2.109, 23.076], [8.879, 1.257, 15.558], [5.334, 10.412, 18.786], [1.833, 1.757, 15.56], [5.22, 3.895, 19.232], [10.534, 3.291, 17.254], [1.814, 2.11, 23.074], [3.396, 3.854, 20.039], [1.813, 3.577, 21.683], [1.815, 7.36, 23.069], [3.673, 6.15, 16.292], [10.231, 4.976, 19.763], [10.082, 6.967, 19.575], [7.073, 0.819, 23.447], [5.316, 3.571, 21.681], [3.565, 6.067, 23.435], [10.569, 9.947, 21.976], [8.812, 6.103, 21.492], [3.564, 4.69, 21.97], [8.813, 3.576, 21.685], [1.808, 6.1, 21.489], [6.954, 10.449, 17.35], [0.45, 8.564, 14.436], [6.986, 10.053, 19.843], [8.085, 6.004, 13.88], [3.442, 10.181, 19.776], [3.566, 8.507, 23.501], [1.543, 0.885, 18.22], [2.079, 2.253, 19.713], [1.531, 7.448, 19.05], [7.067, 6.068, 23.448], [10.163, 9.68, 17.108], [7.066, 8.509, 23.506], [10.016, 4.867, 16.154], [7.072, 9.943, 21.978], [8.824, 0.852, 21.494], [10.537, 1.325, 16.748], [8.699, 9.948, 18.785], [7.065, 4.694, 21.975], [10.76, 2.58, 19.941], [10.564, 3.261, 23.502], [3.566, 0.818, 23.443], [8.818, 7.357, 23.077], [3.565, 3.259, 23.5], [4.807, 8.572, 18.223], [1.302, 5.836, 15.797], [1.818, 8.827, 21.679], [10.563, 6.069, 23.445], [3.569, 9.943, 21.976], [6.916, 4.792, 15.132], [10.566, 4.063, 12.522], [5.915, 2.729, 11.722], [2.962, 5.543, 14.642], [5.503, 3.58, 13.94], [0.895, 2.154, 12.842], [9.096, 1.433, 18.321], [5.834, 2.004, 15.441], [4.096, 6.851, 11.965], [4.012, 10.719, 16.712], [6.809, 7.445, 13.976], [6.652, 10.004, 14.418], [2.27, 5.534, 17.943], [8.296, 4.374, 17.334], [5.624, 3.935, 17.236], [2.249, 2.467, 13.881], [7.14, 0.718, 15.686], [4.83, 1.928, 18.593], [9.522, 4.382, 14.277], [1.817, 4.328, 13.636], [3.833, 1.974, 12.82], [4.955, 6.987, 17.425]]}, "run_times": ["melt and quench of 2 cells with the learned potential PET-MAD, 64 runs (166 atoms): 2,174 to 5,168 s each on 4 vCPUs (AMD EPYC, Intel Xeon).", "r²SCAN relaxation, 128 runs (166 atoms): 127 to 1,199 s each on 16 vCPUs (AMD EPYC, Intel Xeon).", "HSE06 single point, 3 runs (166 atoms): 508 to 997 s each on 16 vCPUs (AMD EPYC, Intel Xeon)."]}